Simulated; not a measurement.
{"formula": "PbGaCl3", "space_group": "C2/m", "property": "refractive index and optical absorption", "method": {"name": "r²SCAN+rVV10 by independent particles, moved to HSE06's gap, without excitons, local fields, phonons or spin–orbit coupling", "program": "dft", "known_error": "In our tests on 54 crystals with direct gaps over 1.2 eV, it missed the refractive index measured below the gap by 3% on average, while Abbe numbers were about a quarter too high, and absorption near the edge was often only half the measured."}, "notes": ["Local fields would lower the index and the absorption most for light polarised perpendicular to its layers. In our tests on four layered semiconductors, that index less the one within the layers was 0.2 to 0.6 too high, so a large birefringence may be half the real one, and a small one many times too small or of the wrong sign. If p, d or f levels of Pb form a band edge, spin–orbit coupling mixes them, which can brighten a weak or forbidden transition, though not one that parity forbids, and can shrink the spread between polarisations.", "The onsets share the error of HSE06's gap. In our tests on 56 compounds of Tl, Pb or Bi, HSE06 without spin–orbit coupling missed the measured gap by 0.5 eV on average, and was usually too wide.", "If this is a halide perovskite, its gap with the coupling is far too narrow: in our tests by 0.5 eV with germanium, and in static cubic cells by 1.1 to 2.1 with tin and 1.5 with lead.", "Coordinates of k are in the reciprocal axes of the conventional cell.", "The remaining notes are on the crystal's structure and ground state.", "Without spin–orbit coupling, the gap in r²SCAN+rVV10 of a halide of Tl or Pb is typically about 10% too narrow.", "With spin–orbit coupling a gap in r²SCAN+rVV10 is usually too narrow, so it needn't be nearer the real one than the gap without."], "caution": "Some of these results are doubtful; see the notes after them.", "values": {"refractive_index_at_long_wavelengths": 2.08, "electronic_permittivity": 4.34, "refractive_index_at_589_nm": 2.17, "refractive_index_at_589_nm_by_polarisation": {"at 3° from a": 2.15, "along b": 2.17, "nearly perpendicular to the ab plane": 2.19}, "birefringence_at_long_wavelengths": 0.034, "birefringence_at_589_nm": 0.045, "abbe_number": 18, "onset_of_direct_absorption_at_1_per_μm_eV": 3.85, "onset_above_band_gap_eV": 0.19, "onset_of_direct_absorption_at_10_per_μm_eV": 4.26, "direct_absorption_at_589_nm_per_μm": 0, "efficiency_of_an_ideal_solar_cell_0.5_μm_thick_by_direct_absorption_percent": 0.2}, "structure": {"cell": {"a": 16.855, "b": 4.346, "c": 9.234, "beta": 120.73}, "sites": [["Pb", "4i", 0.1565, 0, 0.0654], ["Ga", "4i", 0.3887, 0, 0.5582], ["Cl", "4i", 0.0368, 0, 0.2175], ["Cl", "4i", 0.2693, 0, 0.6772], ["Cl", "4i", 0.3478, 0, 0.1472]], "relaxed_in": "r²SCAN+rVV10", "starting_structure": "a calculated one from the Alexandria database"}, "ground_state": {"method": "r²SCAN+rVV10", "program": "dft", "energy_above_hull_meV_per_atom": 106, "magnetic_order": "none"}, "notes_on_the_results": {"notes": ["Every transition is moved up by 0.51 eV, which makes the least direct gap 3.77 eV, as in HSE06. The band gap in HSE06 is 3.66 eV, and without phonons nothing is absorbed between the two.", "The transition across r²SCAN+rVV10's least direct gap, at the zone-boundary point k = (1, 0, −0.5), is forbidden or nearly so: its Kane energy 2|p|²/m is under 0.01 eV. The first transition at that point whose mean Kane energy is 1 eV or more lies 0.31 eV higher.", "Some polarisation reaches 1 per μm at 3.78 eV, and at 4.08 eV all of them do, a spread of 0.30 eV. The first polarisation lies at 51° from a and the last along b, 90° apart.", "Up to 11 eV, the mean ε₂, smoothed by 0.1 eV, has a peak of 9.3 at 6.8 eV.", "Spin–orbit coupling, which is left out, narrows the least direct gap by 0.53 eV, and may move the onsets by as much. A solar cell's efficiency could be far from this one."]}, "run_times": {"this_property": ["HSE06 single point with band energies (10 atoms, 24 k-points, bands at 6 k-points): 16 s on 16 vCPUs (Intel Xeon).", "r²SCAN+rVV10 single point with independent-particle optics (10 atoms, 60 k-points, 15-point k-mesh for the optics, 100 bands, k·p interpolation between the k-points): 69 s on 4 vCPUs (Intel Xeon).", "r²SCAN+rVV10 single point with independent-particle optics (10 atoms, 60 k-points, 1 k-point for the optics, 23 empty bands): 47 s on 4 vCPUs (Intel Xeon).", "Together these used 12 vCPU-minutes."]}}